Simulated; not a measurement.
{"formula": "Zr2VAlN", "space_group": "P4/mmm", "property": "Bader charges", "method": {"name": "r²SCAN, with Bader's analysis of the density", "program": "our DFT code", "known_error": "In our tests on over 100 crystals, our DFT code's and VASP's mean charges of an element differed by 0.01 e in the median, and by about 0.3 e at most, in perchlorates, where our DFT code's match a calculation with all the electrons."}, "notes": ["A Bader charge is not an oxidation state: in a salt it's usually smaller, and in an alloy it also counts how the atoms share the space.", "Our own script averages the atoms' charges, and gives any maximum of the density on a bond between two like atoms of a non-metal or metalloid to those atoms.", "Electrons between the atoms, as in an electride, count as an atom's unless the density has a maximum there."], "values": {"mean_charges_e": {"Zr": 1.24, "V": 0.55, "Al": -1.05, "N": -1.98}, "mean_basin_volumes_Å3": {"Zr": 15.6, "V": 14.1, "Al": 22.5, "N": 11.3}}, "structure": {"cell": {"a": 4.552, "c": 3.813}, "sites": [["Zr", "2e", 0, 0.5, 0.5], ["V", "1a", 0, 0, 0], ["Al", "1c", 0.5, 0.5, 0], ["N", "1b", 0, 0, 0.5]], "relaxed_in": "r²SCAN", "starting_structure": "a calculated one from the Alexandria database"}, "ground_state": {"method": "r²SCAN", "program": "our DFT code", "energy_above_hull_meV_per_atom": 115, "magnetic_order": "none"}, "run_times": {"this_property": ["Our DFT code, r²SCAN single point with Bader charges (5 atoms, 1,134 k-points): 12 s on 4 vCPUs (AMD EPYC)."]}}